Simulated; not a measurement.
{"formula": "EuPtGe3", "space_group": "I4mm", "property": "magnetic ground state among collinear orders", "method": {"name": "r²SCAN", "program": "dft", "known_error": "On compounds whose moments are Eu's in our tests, it told rightly whether a magnet has a net moment or is an antiferromagnet in 40 of 65, gave a net moment to 25 of the 51 antiferromagnets, and gave moments to all 6 that have no magnetic order. Its competing phases and elements may have used one too. Put on one zero, their energies agreed within 0.13 meV per atom in nine of ten, but about one magnetic run in fifty ended in another state."}, "notes": ["The moments are spins alone, and a site's is that within a sphere whose radius is about 0.4 of its atom's shortest bond.", "The values with spin–orbit coupling rest on a further run, with no atom moved and the spins started along c. All the others leave it out.", "r²SCAN puts Eu's filled 4f levels too high, which narrows the gap of a compound of divalent Eu or closes it, and its volume can be 5% too small.", "r²SCAN can choose the wrong magnetic order in a metal."], "caution": "Some of these results are doubtful; see the notes after them.", "structure": {"cell": {"a": 4.479, "c": 10.023}, "sites": [["Eu", "2a", 0, 0, 0], ["Pt", "2a", 0, 0, 0.3499], ["Ge", "2a", 0, 0, 0.594], ["Ge", "4b", 0, 0.5, 0.2408]], "relaxed_in": "r²SCAN", "starting_structure": "a measured one from the Crystallography Open Database"}, "values": {"magnetic_order": "antiferromagnetic", "kind_of_order_is_decided_in_this_method": true, "net_moment_μB_per_formula_unit": 0.0, "site_moments_μB": {"Eu": [6.81, -6.81]}, "with_spin_orbit": {"sizes_of_spin_moments_μB": {"Eu": 6.77}}, "without_it_on_the_same_k_points": {"sizes_of_spin_moments_μB": {"Eu": 6.81}}, "list_of_orders": [{"order": "the ground state's order (spins opposed in none of the Eu–Eu pairs at 4.48 Å and all at 5.93 Å)", "energy_meV_per_magnetic_atom": -11.7}, {"order": "spins opposed in all of the Eu–Eu pairs at 4.48 Å and half at 5.93 Å", "energy_meV_per_magnetic_atom": -7.2}, {"order": "spins opposed in half of the Eu–Eu pairs at 4.48 Å and half at 5.93 Å", "energy_meV_per_magnetic_atom": -6.2}, {"order": "parallel spins", "energy_meV_per_magnetic_atom": 0}]}, "measured": ["The measured magnetic order is antiferromagnetic, down to 1.8 K, by magnetic susceptibility, on a single crystal (Kumar et al., arXiv:1011.4876, 2010).", "A real order can be non-collinear, or repeat over a longer distance than any of the few arrangements that are calculated.", "Measured: saturation moment per atom 1.3 μB (BaNiSn3-type tetragonal, single crystal, in a saturating field, 1.85 K, magnetisation)."], "ground_state": {"method": "r²SCAN", "program": "dft", "energy_above_hull_meV_per_atom": 0}, "notes_on_the_results": {"notes": ["By their coarse meshes of k-points, the list's energies can be several meV off.", "Spins are parallel out to 4.48 Å, and opposed in all of the Eu–Eu pairs at 5.93 Å and in none at 6.33 Å. The spins form alternating (001) layers, 5.0 Å apart.", "This is the lowest state found from four collinear starts. The list's distances and energies, per Eu, are from rougher runs with fewer k-points, on the structure relaxed from parallel spins. With the full k-points, and relaxed only where that promised a gain, this state lies 9.2 meV per Eu below parallel spins. Relaxing this order promised next to no gain, so its structure is the one to which the parallel start relaxed."]}}